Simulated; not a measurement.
{"series": "Crystals of M(C13H19)(cod) (C13H19 is C=C(C)[CH-]C1=CCC2CC1C2(C)C; cod is C1CC=CCCC=C1)", "what_changes": "the metal M, or the crystal's form", "about": "These values are gathered from the members' own records, and the series may have further members that aren't given here. A pair of members is compared in the methods that have both. The methods disagree on it if two put it in opposite orders, each by more than any stated margin, and it's otherwise too close to tell if one is within that margin. Signs are counted likewise. A percentage is null where the mean size is within the margin. Agreement between methods doesn't show that they're right.", "quantities": [{"quantity": "the static energy of sublimation, in kJ/mol", "methods_and_checks": ["Plane-wave PAW DFT in VASP 6.6.1, at 520 eV, without spin–orbit coupling. rev-vdW-DF2 relaxed the crystal, with its cell and in its starting symmetry unless a mode at Γ proved clearly unstable, and the free molecule. r²SCAN-D4, r²SCAN+rVV10 and, in all but the dearest crystals, PBE0-D4 are single points on those structures. The compound is taken to stay this crystal and to evaporate whole: melting, other crystal forms, the loss of a ligand and decomposition weren't calculated, so a value doesn't show that it can be sublimed. In a check against measurements, rev-vdW-DF2 met our marks for enthalpies and temperatures, but missed our mark for changes between like compounds. They're mostly halides, carbonyls, cyclopentadienyls and β-diketonates, with no amide or alkoxide. Some vibrations, single points and gases' shapes were redone after its first scores. On 69 measured crystals the enthalpy's mean error was 13% in rev-vdW-DF2, 13% in r²SCAN-D4, 19% in r²SCAN+rVV10 and 11% in PBE0-D4, with biases of +8%, +3%, +17% and +3%. Part of that is the measurements', as two of one compound differ by 13% on average, in the 39 that have several. In rev-vdW-DF2 the change between 92 like pairs was off by 14 kJ/mol (81% of its mean size), with the right sign in 40 of the 53 changes of 10 kJ/mol or more. On 29, the kelvins at which a measured pressure is reached were off by 8%, 12%, 8% and 12%, in that order of methods, and the pressures by a mean 1.0, 1.6, 1.0 and 1.7 powers of ten. For the 16 metal-organics, hypothetical packings included, log10 of the calculated pressure over the measured one averaged +1.2, +1.9, +0.1 and +2.4, and 9 M(acac)3's entropies of sublimation were 12 to 20% too high, which r²SCAN+rVV10's high enthalpies offset. Hypothetical packings were off by 24% in 25 enthalpies and 15% in 6 temperatures, in rev-vdW-DF2. The worst temperature, ZrBr4's, was off by -44%."], "members": [{"member": "Rh(C13H19)(cod) in P2_1, hypothetical, packed as its analogue in COD 4080021", "rev-vdW-DF2": 122.2, "r²SCAN-D4": 107.9, "r²SCAN+rVV10": 125.8, "PBE0-D4": 103.3}, {"member": "Ir(C13H19)(cod) in P2_1, COD 4080021", "rev-vdW-DF2": 125.7, "r²SCAN-D4": 111.2, "r²SCAN+rVV10": 129.5, "PBE0-D4": 107.1}], "agreement": {"margin": 2.0, "all methods": {"on_each_member's_sign": {"agree": 2, "disagree": 0}, "on_each_pair's_order": {"agree": 1, "disagree": 0}}, "r²SCAN-D4 against rev-vdW-DF2": {"on_each_member's_sign": {"agree": 2, "disagree": 0}, "on_each_pair's_order": {"agree": 1, "disagree": 0}, "mean_difference": -14.4, "mean_absolute_difference_as_percent_of_the_mean_size": 11.6, "mean_absolute_difference_in_changes_between_members_as_percent_of_their_mean_size": 5.7}, "r²SCAN+rVV10 against rev-vdW-DF2": {"on_each_member's_sign": {"agree": 2, "disagree": 0}, "on_each_pair's_order": {"agree": 1, "disagree": 0}, "mean_difference": 3.7, "mean_absolute_difference_as_percent_of_the_mean_size": 3.0, "mean_absolute_difference_in_changes_between_members_as_percent_of_their_mean_size": 5.7}, "PBE0-D4 against rev-vdW-DF2": {"on_each_member's_sign": {"agree": 2, "disagree": 0}, "on_each_pair's_order": {"agree": 1, "disagree": 0}, "mean_difference": -18.8, "mean_absolute_difference_as_percent_of_the_mean_size": 15.1, "mean_absolute_difference_in_changes_between_members_as_percent_of_their_mean_size": 8.6}}}]}